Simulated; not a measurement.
{"formula": "Mg3NiO4", "space_group": "Cmmm", "property": "Bader charges", "method": {"name": "r²SCAN+U (U = 2.4 eV on Ni), with Bader's analysis of the density", "program": "our DFT code", "known_error": "In our tests on over 100 crystals, our DFT code's and VASP's mean charges of an element differed by 0.01 e in the median, and by about 0.3 e at most, in perchlorates, where our DFT code's match a calculation with all the electrons."}, "notes": ["Sites are numbered by element in the order of the structure's list, and are given only where an element's atoms differ by 0.05 e or more.", "A Bader charge is not an oxidation state: in a salt it's usually smaller, and in an alloy it also counts how the atoms share the space.", "Our own script averages the atoms' charges, and gives any maximum of the density on a bond between two like atoms of a non-metal or metalloid to those atoms.", "The remaining notes are on the crystal's structure and ground state.", "In our tests on oxides of divalent Mn or Ni, the gap in r²SCAN with a U was mostly too narrow, by up to 1.8 eV.", "r²SCAN+U can choose the wrong magnetic order, or give one to a crystal that really has none."], "values": {"mean_charges_e": {"Mg": 1.75, "Ni": 1.26, "O": -1.62}, "charges_of_unlike_sites_e": {"O1": -1.59, "O2": -1.66}, "mean_basin_volumes_Å3": {"Mg": 4.4, "Ni": 8.7, "O": 13.0}}, "structure": {"cell": {"a": 5.927, "b": 8.39, "c": 2.973}, "sites": [["Mg", "2a", 0, 0, 0], ["Mg", "4f", 0.25, 0.25, 0.5], ["Ni", "2b", 0.5, 0, 0], ["O", "4h", 0.2478, 0, 0.5], ["O", "4i", 0, 0.2484, 0]], "relaxed_in": "r²SCAN+U (U = 2.4 eV on Ni)", "starting_structure": "a calculated one from the Open Quantum Materials Database"}, "ground_state": {"method": "r²SCAN+U", "program": "our DFT code", "energy_above_hull_meV_per_atom": 8, "magnetic_order": "antiferromagnetic"}, "notes_on_the_results": {"notes": ["The remaining notes are on the crystal's structure and ground state.", "The crystal lies 8 meV per atom above another structure of this formula, one from the Materials Project in space group Pm-3m."]}, "run_times": {"this_property": ["Our DFT code, r²SCAN+U single point with Bader charges (16 atoms, 270 k-points, spin-polarised): 19 s on 16 vCPUs (AMD EPYC)."]}}